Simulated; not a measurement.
{"formula": "Ru4Al3B2", "space_group": "P4/mmm", "property": "Seebeck coefficient against doping and temperature", "of": {"carriers": "holes"}, "method": {"name": "Boltzmann equation at a constant relaxation time, on HSE06's bands with spin–orbit coupling, as our own script fitted them to its levels and r²SCAN's", "program": "The DFT code and BoltzTraP2 26.3.1", "known_error": "In our tests on five undoped semimetals at 300 K, it had the wrong sign in two, and missed the measured coefficients by 8 to 79 μV/K, while it gave another, Fe₂VAl, a false gap of about 1 eV. In later tests with the DFT code on ScAs and WSi₂, whose bands overlap by over 1 eV, it had the right signs, and missed their small coefficients by up to 7 μV/K. Our only test on a doped crystal whose bands overlap by over 0.1 eV in r²SCAN was Cu₃SbSe₄, which is really a semiconductor, and there it missed measured coefficients by up to 370 μV/K. Our checks add no k-points between the lines that a note describes, so a value can occasionally be off by several times what they show, above all where many bands cross near an edge, as in a supercell."}, "notes": ["Each mass is that of one parabolic band with as many holes and the same conductivity or Seebeck coefficient. Those are of the holes alone, and count the undoped crystal's own among them. The Seebeck mass is null where no such band was found.", "The values without an axis are for grains of all orientations side by side.", "While one sign of carrier conducts, the coefficient depends on how the relaxation time changes with energy, and not on its length. The second set of values has scattering in proportion to the density of states, which in doped crystals missed measurements by more, nearly always falling short, and sometimes had the wrong sign. Among undoped semimetals it had the measured sign in CoSi, NbP, NbAs, TaAs and ScAs, but on r²SCAN's bands not in Fe₂VAl.", "Doping only moves the Fermi level in the static crystal's bands, which is crude at 10²¹ per cm³. Phonon drag and polarons are left out, and whether the crystal can be so doped or so heated isn't calculated."], "caution": "Some of these results are doubtful; see the notes after them.", "values": {"net_doping_per_cm3": [1e+18, 1e+19, 1e+20, 1e+21], "seebeck_coefficient_microvolt_per_K": {"300 K": [-1, -1, -1, 1], "600 K": [1, 1, 1, 2], "900 K": [3, 3, 3, 4]}, "seebeck_coefficient_with_scattering_by_density_of_states_microvolt_per_K": {"300 K": [10, 10, 10, 10], "600 K": [5, 5, 5, 5], "900 K": [-4, -4, -4, -4]}, "seebeck_coefficient_by_axis_microvolt_per_K": {"a": {"300 K": [-1, -1, -2, -6], "600 K": [1, 1, 1, -4], "900 K": [6, 6, 5, 0]}, "c": {"300 K": [0, 0, 1, 7], "600 K": [0, 0, 0, 8], "900 K": [1, 1, 1, 7]}}, "conductivity_over_relaxation_time_1e18_per_ohm_m_s": {"300 K": [220, 220, 220, 220], "600 K": [220, 220, 220, 220], "900 K": [220, 220, 220, 220]}, "conductivity_over_relaxation_time_by_axis_1e18_per_ohm_m_s": {"a": {"300 K": [170, 170, 170, 160], "600 K": [160, 160, 160, 160], "900 K": [160, 160, 160, 160]}, "c": {"300 K": [310, 310, 310, 330], "600 K": [330, 330, 330, 340], "900 K": [340, 340, 340, 350]}}, "undoped_seebeck_coefficient_microvolt_per_K": {"300 K": -1, "600 K": 1, "900 K": 3}, "undoped_seebeck_coefficient_with_scattering_by_density_of_states_microvolt_per_K": {"300 K": 10, "600 K": 5, "900 K": -4}, "undoped_seebeck_coefficient_by_axis_microvolt_per_K": {"a": {"300 K": -1, "600 K": 1, "900 K": 6}, "c": {"300 K": 0, "600 K": 0, "900 K": 1}}, "undoped_conductivity_over_relaxation_time_1e18_per_ohm_m_s": {"300 K": 220, "600 K": 220, "900 K": 220}, "undoped_conductivity_over_relaxation_time_by_axis_1e18_per_ohm_m_s": {"a": {"300 K": 170, "600 K": 160, "900 K": 160}, "c": {"300 K": 310, "600 K": 330, "900 K": 340}}, "undoped_carriers_of_each_sign_per_cm3": {"300 K": 3.6e+21, "600 K": 3.7e+21, "900 K": 3.8e+21}, "fermi_level_below_the_valence_band_top_eV": {"300 K": [1.2, 1.2, 1.21, 1.27], "600 K": [1.2, 1.21, 1.21, 1.27], "900 K": [1.21, 1.21, 1.21, 1.27]}, "conductivity_mass_in_electron_masses": {"300 K": [0.73, 0.73, 0.74, 0.88], "600 K": [0.76, 0.76, 0.77, 0.88], "900 K": [0.78, 0.78, 0.79, 0.9]}, "seebeck_mass_in_electron_masses": {"300 K": [null, null, null, null], "600 K": [0.31, 0.31, 0.3, 0.3], "900 K": [0.4, 0.4, 0.4, 0.41]}, "highest_power_factor_over_relaxation_time_1e10_W_per_m_K2_s": {"300 K": null, "600 K": 0.073, "900 K": 0.34}, "doping_at_that_power_factor_per_cm3": {"300 K": null, "600 K": 1e+21, "900 K": 1e+21}, "seebeck_coefficient_at_that_power_factor_microvolt_per_K": {"300 K": null, "600 K": 2, "900 K": 4}, "overlap_of_these_bands_eV": 2.16}, "structure": {"cell": {"a": 8.484, "c": 2.926}, "sites": [["Ru", "4j", 0.3239, 0.3239, 0], ["Ru", "4l", 0.2551, 0, 0], ["Al", "1b", 0, 0, 0.5], ["Al", "1d", 0.5, 0.5, 0.5], ["Al", "4o", 0.1536, 0.5, 0.5], ["B", "4k", 0.1942, 0.1942, 0.5]], "relaxed_in": "r²SCAN", "starting_structure": "a calculated one from the Materials Project"}, "ground_state": {"method": "r²SCAN", "program": "dft", "energy_above_hull_meV_per_atom": 0, "magnetic_order": "none"}, "notes_on_the_results": {"notes": ["The bands are r²SCAN's, corrected by a fit to HSE06's own levels at 63 k-points. Near the edges the fit misses a point that is left out of it by about 22 meV, on average.", "The bands have an overlap of 2.16 eV, against an overlap of 1.90 eV in r²SCAN with spin–orbit coupling. A narrow gap or an overlap can change much with the method, and these results with it. HSE06 was made self-consistent on a thin k-mesh, which can widen a narrow gap by about 0.05 eV.", "Within 0.3 eV of their top, the valence bands have maxima at A (one valley). Valleys with a barrier of under 15 meV between them count as one. Where two bands cross, the interpolation can make the crossing look like a valley.", "The sums count the calculated bands' states within 1.2 eV of the band edges, with BoltzTraP2's limit on the Fermi function's argument (fd._FD_XMAX) set to 60. For the second set, our script finds the mean squared velocity at each energy in bins of 0.005 meV, on up to eight randomly shifted k-meshes.", "BoltzTraP2 interpolated the bands from 2,764 k-points that symmetry leaves distinct, and misses further points in and around the overlap by about 4 meV. The crystal's lattice planes lie up to 8.5 Å apart, so each k-point near a band edge was put on a line of 16 across the zone, at right angles to those planes. As a check, the sums were repeated with lines of half as many, and on a coarser mesh of the interpolated bands, each time with other random shifts. That changes the given tables of Seebeck coefficients and conductivities by 1% or less, with a coefficient's size taken as at least 86 μV/K and at most 500. Any that it changes by over 5%, or doesn't give, is null, as is an axis's coefficient wherever its conductivity is. So is any mass or power factor that rests on one, or itself changes by over 10%, or whose best doping isn't settled.", "If the real crystal has a gap, even HSE06 may leave it too narrow or closed, since the structure was relaxed without one, which can move the bonds that set it.", "The undoped crystal's own electrons and holes change the coefficient by 10 μV/K or more up to 10²⁰ per cm³ at 300 K, up to 10²¹ at 600 K and up to 10²¹ at 900 K, and the second set's often at heavier doping and lower temperature too. Those values, of which some even have their sign reversed, hang on the overlap, and on giving electrons and holes the same relaxation time.", "The undoped values hang on the overlap, and the coefficient above all on the assumption that electrons and holes have the same relaxation time. At 300 and 900 K the two sets disagree even in its sign, so the bands alone don't settle it.", "The highest power factor is sought among the dopings of 10¹⁷ to 10²¹ per cm³ that give the coefficient the carriers' own sign, and leave the Fermi level within 0.5 eV of the overlap. At 600 and 900 K it is still rising at one of those limits. At 600 and 900 K its coefficient is under 100 μV/K in size, so the carriers' own conduction of heat would leave a poor thermoelectric."]}, "run_times": {"this_property": ["r²SCAN+SOC single point with band energies, 13 runs (18 atoms, 252 k-points): from 18 s (bands at 9 k-points) to 47 s (bands at 83 k-points) on 16 vCPUs (AMD EPYC), summing to 8.5 min.", "Gaussian-process model of a hybrid's correction to the bands, 5 runs: 1 to 2 s each on 4 vCPUs (Intel Xeon), summing to 7 s.", "HSE06+SOC single point with band energies, 5 runs (18 atoms, 20 k-points, light settings): from 73 s (bands at 9 k-points) to 91 s (bands at 12 k-points) on 16 vCPUs (AMD EPYC), summing to 7.0 min.", "r²SCAN+SOC single point with band energies, 24 runs (18 atoms, 252 k-points): from 30 s (bands at 87 k-points) to 2.4 min (bands at 86 k-points) on 16 vCPUs (Intel Xeon), summing to 31 min.", "BoltzTraP2, band interpolation and Boltzmann transport, 3 runs (18 atoms, 25 bands): from 91 s (2,093 irreducible k-points) to 2.9 min (2,764 irreducible k-points) on 4 vCPUs, summing to 6.9 min.", "BoltzTraP2, band interpolation and search for valleys (18 atoms, 25 bands, 699 irreducible k-points): 13 s on 4 vCPUs (Intel Xeon).", "Together these used 13 vCPU-hours."]}}